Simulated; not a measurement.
{"title": "Selective deposition: a molecule's loss from a full layer of BuPO₃H₂ [butylphosphonic acid] on amorphous TiO₂ with 4.1 OH per nm², by H₂ [hydrogen]", "notation": "A star marks what is bound to the surface. Where an atom or a bond is called the face's, it may be the layer's.", "scope": "Only a few sorts of loss were searched, and “the by-product” is whatever leaves the layer. No other isomer of what leaves was searched.", "series": [{"series": "Selective deposition: a molecule's loss from a layer of BuPO₃H₂ [butylphosphonic acid] on each surface, by H₂ [hydrogen]", "what_changes": "the surface"}, {"series": "Selective deposition: a molecule's loss from a layer of each inhibitor on amorphous TiO₂ with 4.1 OH per nm², by H₂ [hydrogen]", "what_changes": "the inhibitor"}, {"series": "Selective deposition: a molecule's loss from a layer of BuPO₃H₂ [butylphosphonic acid] on amorphous TiO₂ with 4.1 OH per nm², by each co-reactant", "what_changes": "the co-reactant"}], "method": {"slab": "The slab is a free film of fixed area, which a learned potential quenched from the melt and r²SCAN+rVV10 relaxed. Its lower part is held, and its back is bare. r²SCAN+rVV10 chose the places of three split water molecules on top, and found none of the potential's annealed forms lower. It carries a layer of PC₄H₁₀O₃ from BuPO₃H₂, held by O–Ti bonds, in place of some of the face's OH (BuPO₃H₂ + OH* → PC₄H₁₀O₃* + H₂O), with 5 in the cell, or 3.4 per nm². Learned potentials proposed that packing, and it's full by our own criterion. For each sort of loss up to three molecules were tried, from the half that the potential finds better held (or the nearest pairs, for a disulfide), and the easiest is given. A weaker one may go sooner, and the last ones later. For this record DFT relaxed all but the 47 held atoms of the slab's 197 (Ti₃₆P₅C₂₀H₅₁O₈₅), in a periodic cell of 13.00 by 13.00 Å at 120° (1.46 nm²) that is 32.5 Å high.", "dft": "Plane-wave PAW DFT, with a cutoff of 540 eV (around which the plane waves fade out), the Γ point alone, Gaussian smearing of 0.01 eV and a dipole correction. Each gas is one molecule in a box, at the same cutoff. Structures were converged on r²SCAN+rVV10's own forces, to 0.03 eV/Å unless a doubt says otherwise, by our optimiser, in which a learned potential only chooses the next point. Each energy is then a single point with a search for lower electronic states, magnetic ones included. The values in HSE06-D3(BJ), optB88-vdW, rev-vdW-DF2 and ωB97M-V are such single points on r²SCAN+rVV10's structures, and not those methods' own minima or saddles.", "search_for_poses": "The bound state is the lowest unreacted one that the searches for reactions met, so only places near the reacting sites were tried.", "search_for_reactions": "The sorts of reaction were chosen by rule, from the molecule's groups and the face's sites. Each was searched with the potential PET-MAD (PET-MAD-S 1.6, learned from r²SCAN without spin), with D3(BJ) added, from many docked starts at a few sites of each kind, by climbing from half-made bonds and by driving them. DFT followed the likeliest paths of the likeliest sorts, going by their tops and by how firmly their products are held. A product is its own path's, and a lower one may lie at another site. No barrier was searched for between the gas, the bound state and a path's own start. A lower path, or another reaction altogether, may exist.", "warnings": "The optimiser's points go through the program's interface for dynamics, which can warn of a trajectory's energy whenever the search jumps to an unrelated structure. A real change of electronic state at a given structure shows against its single point, and is then listed as a doubt.", "states": "All of these are r²SCAN+rVV10's, unless a key names another method. An atom's number is its place in the cell, and a bonded neighbour is any atom within about 1.3 times the sum of the covalent radii, which at a saddle can be a mere contact. Energies count from the surface before the step, with any arriving gas far away. An imaginary wavenumber is from DFT's curvature along a direction that the optimiser's model gave, so its size is a lower limit. A slab's gap and edges are those of the whole thin slab at its k-points, surface states and underside included, so they aren't the material's own. Where a molecule has no bound empty level, its LUMO is a state of its box. The dipole is the whole cell's, and is positive where its positive end is on top. Positions are those of the molecule and the atoms that hold it, with the vacuum along +z."}, "known_errors": ["This method's transition states missed our check against measurements: r²SCAN+rVV10 put 18 of 19, mostly of small molecules on silicon and metals, lower against the gas than experiments do, and was off by 0.38 eV on average (76% of their mean size, or 3.7 decades in a rate at 250 °C), and rev-vdW-DF2 by 0.30 eV (59%). A second check judged r²SCAN+rVV10's mean errors by pass marks that we fixed beforehand. Its measurements are mostly of small molecules, and its desorptions mostly of weakly bound ones, near 200 K. The 55 free-energy barriers to desorption from metals were 22% off, mostly too high, which passes, but is no better than guessing one value for all (rev-vdW-DF2 was 30% off, mostly too low, and misses). Without Au and Ag r²SCAN+rVV10's error is 32%, which would miss. The 31 on bare oxides and graphite were 18% off, which passes (rev-vdW-DF2 was 29% off, and misses). The 20 prefactors of desorption were 1.5 decades off, mostly too high, which only just passes, but is no better than guessing one value for all. The 16 free-energy barriers to a first reaction on metals were 26% off, mostly too low, which misses (rev-vdW-DF2 was 26% off, mostly too low, and misses). The 14 free-energy barriers to a layer's decomposition on metals were 51% off, mostly too high, which misses, and is no better than guessing one value for all (rev-vdW-DF2 was 50% off, and misses). The worst was four times too high, in a perfect layer that left its fragments no free site, and 3 more layers gave no value. The 10 chances that a precursor reacts at a collision were 4.2 decades off, too high in 8, which misses, and is no better than guessing one value for all (rev-vdW-DF2 was 4.0 decades off, too high in 8, and misses). About half of those references are our estimates from the dose that saturates a face, whereas the calculation is for its best site. The 12 chances that H₂ or CH₄ reacts at a collision with a metal were 1.6 decades off, too high in 12, which passes (rev-vdW-DF2 was 1.0 decades off, too high in 10, and passes). The 43 full layers' densities were 27% off, which misses. On metals the outcome was right for 42 of 43 molecules that react on heating, and 18 of 27 that leave whole, which misses. Another 5 of its slowest cases hadn't ended. No rate was checked for a precursor of Mo, Ru or Hf, on a native oxide, or for any precursor on a layer.", "Outside the rates, energies are electronic ones, extrapolated to no smearing, with no zero-point, thermal or entropy terms and no spin–orbit coupling. They hold for this slab and coverage, and the slab's size wasn't varied for this case.", "The layer is one small, perfect patch, and its neighbours' rearranging adds noise to every energy. A molecule beside a gap, a step or an earlier loss may go much sooner. One that has made further bonds to the face or to its neighbours, which this layer leaves out, may go much later.", "These are calculated steps on ideal slabs, and no forecast of whether or where a film grows, even where the methods agree. A rule that we built on such steps called 22 of 50 published cases of selective deposition rightly (44%), where always saying “no selectivity” gets 25."], "doubts": ["Some of these results are doubtful; see the notes after them."], "binding": {"value": {"quantity": "adsorption energy, which is negative where it binds. With its sign turned it's the barrier to desorption, if none lies in the way of adsorption", "eV": {"r²SCAN+rVV10": -0.1, "HSE06-D3(BJ)": -0.11, "optB88-vdW": -0.14, "rev-vdW-DF2": -0.1, "ωB97M-V": -0.11}, "agreement": "The slab's 5 methods with dispersion agree on the sign, and span 0.04 eV, about a value near zero."}, "held_by": "no bond or hydrogen bond, going by distances", "shortest_distances_Å": {"its H to the face's O": 2.56}, "states": {"the surface alone": {"bonded_neighbours_Å": {"O133": "P130 1.50", "H143": "O115 1.09"}, "bader_charges_e": {"O133": -1.51, "H143": 0.68}, "gap_eV": {"r²SCAN+rVV10": 3.12, "HSE06-D3(BJ)": 4.33}, "band_edges_from_the_vacuum_eV": {"r²SCAN+rVV10": {"highest_filled": -6.99, "lowest_empty": -3.87}, "HSE06-D3(BJ)": {"highest_filled": -7.73, "lowest_empty": -3.41}}, "dipole_e_Å": 0.9}, "the free molecule": {"bonded_neighbours_Å": {"H198": "H199 0.74"}, "bader_charges_e": {"H198": 0.0}, "homo_lumo_gap_eV": {"r²SCAN+rVV10": 10.91, "HSE06-D3(BJ)": 11.49}}, "the bound molecule": {"bonded_neighbours_Å": {"O133": "P130 1.50", "H143": "O115 1.08", "H198": "H199 0.74"}, "bader_charges_e": {"O133": -1.52, "H143": 0.68, "H198": 0.03, "sum over the atoms from the gas": 0.0}, "gap_eV": {"r²SCAN+rVV10": 3.12, "HSE06-D3(BJ)": 4.33}, "dipole_e_Å": 0.88}}, "vibrations": {"method": "r²SCAN+rVV10, harmonic, with imaginary wavenumbers written as negative", "moving_atoms": "H2", "zero_point_energy_less_the_reactants_eV": 0.04, "wavenumbers_per_cm": [4390, 259, 239, 159, 62, -29]}, "positions_Å": "O115 1.02 7.80 19.12; P130 4.05 6.12 18.42; O133 3.24 6.92 19.40; H143 2.06 7.51 19.21; H198 2.77 6.73 21.91; H199 2.60 6.62 22.63"}, "reactions": [{"sort": "the group's replacement by the co-reactant", "equation": "C₄H₁₀O₃P* + H₂ → BuPO₃H₂ + H*", "reacting_bonds": {"where_the_path's_search_began": "at a Ti atom bonded to six O, for the third molecule that was tried", "bonds_to_form": ["H199–O131", "H198–Ti67"], "bonds_to_break": ["H198–H199"], "bonds_free_to_break_or_stay": ["O131–Ti67", "O132–Ti67"]}, "outcome": "No saddle was found. The path rose to a shallow minimum 1.80 eV above its start. So as far as it was followed, the step needs only the rise to the products apart. The rest of the way to the gas wasn't calculated.", "doubts": ["Some of these results are doubtful; see the notes after them."], "values": [{"quantity": "reaction energy with all the products on the surface, from the reactants apart", "eV": {"r²SCAN+rVV10": 1.83, "HSE06-D3(BJ)": 1.76, "optB88-vdW": 1.83, "rev-vdW-DF2": 1.8, "ωB97M-V": 1.84}, "agreement": "The slab's 5 methods with dispersion agree on the sign, and span 0.08 eV, or 4% of r²SCAN+rVV10's value."}, {"quantity": "reaction energy with the by-product in the gas, from the reactants apart", "eV": {"r²SCAN+rVV10": 3.42, "HSE06-D3(BJ)": 3.33, "optB88-vdW": 3.52, "rev-vdW-DF2": 3.17, "ωB97M-V": 3.26}, "agreement": "The slab's 5 methods with dispersion agree on the sign, and span 0.35 eV, or 10% of r²SCAN+rVV10's value."}, {"quantity": "desorption energy of the by-product, which includes the surface's relaxation afterwards, with no barrier searched for", "eV": {"r²SCAN+rVV10": 1.58, "HSE06-D3(BJ)": 1.57, "optB88-vdW": 1.69, "rev-vdW-DF2": 1.37, "ωB97M-V": 1.42}, "agreement": "The slab's 5 methods with dispersion agree on the sign, and span 0.32 eV, or 20% of r²SCAN+rVV10's value."}], "states": [{"state": "the path's start", "is": "a minimum", "energy_eV": 0.04, "lengths_Å": {"H199–O131": 5.14, "H198–Ti67": 6.22, "H198–H199": 0.74, "O131–Ti67": 1.95, "O132–Ti67": 2.51}}, {"state": "the path's end", "is": "a minimum", "energy_eV": 1.83, "lengths_Å": {"H199–O131": 1.07, "H198–Ti67": 1.8, "H198–H199": 1.17, "O131–Ti67": 3.32, "O132–Ti67": 2.51}, "bonded_neighbours_Å": {"Ti67": "O24 1.79, O38 1.85, O74 1.88, O91 2.13, O132 2.51, H198 1.80", "O131": "H199 1.07, P130 1.55", "O132": "H161 0.99, P130 1.62, Ti67 2.51", "H198": "Ti67 1.80", "H199": "O131 1.07"}, "bader_charges_e": {"Ti67": 2.25, "O131": -1.44, "O132": -1.45, "H198": -0.48, "H199": 0.54}, "gap_eV": {"r²SCAN+rVV10": 2.92, "HSE06-D3(BJ)": 4.03}, "dipole_e_Å": 0.86}, {"state": "the surface after the step", "is": "a minimum", "lengths_Å": {"H198–Ti67": 1.73}, "bonded_neighbours_Å": {"Ti67": "H198 1.73, O24 1.83, O74 1.84, O38 1.86, O91 2.18", "H198": "Ti67 1.73"}, "bader_charges_e": {"Ti67": 2.19, "H198": -0.49}, "gap_eV": {"r²SCAN+rVV10": 2.73, "HSE06-D3(BJ)": 3.85}, "band_edges_from_the_vacuum_eV": {"r²SCAN+rVV10": {"highest_filled": -6.45, "lowest_empty": -3.72}, "HSE06-D3(BJ)": {"highest_filled": -7.1, "lowest_empty": -3.25}}, "dipole_e_Å": 1.02}, {"state": "the leaving gas", "is": "a molecule of PC₄H₁₁O₃", "lengths_Å": {"H199–O131": 0.96}, "bonded_neighbours_Å": {"O131": "H199 0.96, P130 1.60", "O132": "H161 0.96, P130 1.60", "H199": "O131 0.96"}, "bader_charges_e": {"O131": -1.4, "O132": -1.4, "H199": 0.61}, "homo_lumo_gap_eV": {"r²SCAN+rVV10": 6.8, "HSE06-D3(BJ)": 7.37}}], "positions_Å": {"the surface after the step": "O24 6.80 8.04 15.72; O38 4.12 8.78 16.33; Ti67 5.16 7.27 16.00; O74 4.24 6.78 14.49; O91 5.93 5.28 15.61; H198 4.79 6.59 17.55"}, "notes_on_the_results": {"doubts": ["Another proposed path, which might be lower, came to nothing in DFT. The path has a hump, at which no saddle was found."]}}], "rates": {"about": "Rates are by transition-state theory, from each named method's energies on r²SCAN+rVV10's structures, with a value for each temperature. The spread is the range of the methods' logarithms. rev-vdW-DF2 and optB88-vdW are close kin, so their agreement shows little. Gases are ideal, with their translation, rigid rotation, symmetry number and spin. Calculated vibrations are r²SCAN+rVV10's harmonic ones, of the whole molecule and of the surface's light atoms that it engages. A small imaginary one counts as real, and any under 50 cm⁻¹ is raised to that. Every site is taken to cover 0.2 nm², to match the calculated one, to ignore its neighbours and to trap each molecule that strikes it while it's empty. Desorption follows from that by detailed balance. “At once” marks a constant over kT/h, about 10¹³ s⁻¹, where this theory fails and no spread is given. A reaction's rate is how fast an unreacted site is converted for good, if that were its only reaction. A layer's group that leaves as a molecule counts as lost only once it's in the gas. The rate includes the wait for a molecule, so it can't exceed the collisions, and methods that all reach that limit may still differ on the barrier. Tunnelling, other conformers and a weakly bound molecule's free gliding are left out, so the spread isn't the whole error. These are single steps on an ideal face, and not rates of growth.", "celsius": [150, 250, 350, 450], "gas_pressure_Pa": 10, "log10_collisions_with_a_site_per_second": [5.3, 5.2, 5.2, 5.1], "the_whole_molecule": {"vibrations": "calculated", "entropy_of_adsorption_J_per_mol_K_at_250_C_and_1_bar": -60, "desorption": {"log10_prefactor_per_second_at_250_C": 12.1, "arrhenius_activation_energy_eV_at_250_C": {"r²SCAN+rVV10": 0.0, "rev-vdW-DF2": 0.01, "optB88-vdW": 0.04, "HSE06-D3(BJ)": 0.02, "ωB97M-V": 0.01}, "log10_rate_constant_per_second": {"r²SCAN+rVV10": [12.1, 12.1, 12.1, 12.1], "rev-vdW-DF2": [12.0, 12.0, 12.0, 12.0], "optB88-vdW": [11.6, 11.7, 11.8, 11.8], "HSE06-D3(BJ)": [11.9, 12.0, 12.0, 12.0], "ωB97M-V": [12.0, 12.0, 12.0, 12.0], "spread": [0.5, 0.4, 0.3, 0.3]}}, "log10_share_of_sites_taken_if_it_did_not_react": {"r²SCAN+rVV10": [-6.8, -6.9, -6.9, -6.9], "rev-vdW-DF2": [-6.7, -6.8, -6.9, -6.9], "optB88-vdW": [-6.4, -6.5, -6.6, -6.7], "HSE06-D3(BJ)": [-6.7, -6.8, -6.8, -6.9], "ωB97M-V": [-6.7, -6.8, -6.9, -6.9], "spread": [0.4, 0.4, 0.3, 0.2]}}, "reactions": [{"equation": "C₄H₁₀O₃P* + H₂ → BuPO₃H₂ + H*", "note": "Its energy rises all the way to its products, with no transition state.", "vibrations": "calculated", "desorption_of_its_by_product": {"log10_prefactor_per_second_at_250_C": 20.7, "arrhenius_activation_energy_eV_at_250_C": {"r²SCAN+rVV10": 1.5, "rev-vdW-DF2": 1.28, "optB88-vdW": 1.6, "HSE06-D3(BJ)": 1.48, "ωB97M-V": 1.34}, "log10_rate_constant_per_second": {"r²SCAN+rVV10": [2.9, 6.3, 8.6, 10.2], "rev-vdW-DF2": [5.4, 8.4, 10.3, 11.7], "optB88-vdW": [1.6, 5.3, 7.7, 9.5], "HSE06-D3(BJ)": [3.0, 6.4, 8.7, 10.3], "ωB97M-V": [4.8, 7.8, 9.9, 11.4], "spread": [3.8, 3.1, 2.6, 2.2]}}, "log10_chance_that_a_colliding_molecule_reacts_before_it_leaves": {"r²SCAN+rVV10": [-36.0, -28.0, -22.7, -18.8], "rev-vdW-DF2": [-33.1, -25.7, -20.7, -17.1], "optB88-vdW": [-37.2, -29.1, -23.5, -19.5], "HSE06-D3(BJ)": [-34.9, -27.2, -22.0, -18.2], "ωB97M-V": [-34.1, -26.5, -21.4, -17.7], "spread": [4.1, 3.4, 2.8, 2.4]}, "log10_rate_per_site_per_second": {"r²SCAN+rVV10": [-30.7, -22.8, -17.5, -13.7], "rev-vdW-DF2": [-27.8, -20.5, -15.5, -12.0], "optB88-vdW": [-32.0, -23.8, -18.4, -14.4], "HSE06-D3(BJ)": [-29.7, -22.0, -16.8, -13.1], "ωB97M-V": [-28.8, -21.3, -16.2, -12.6], "spread": [4.2, 3.3, 2.9, 2.4]}}]}, "notes_on_the_results": {"doubts": ["This is one patch of 1.5 nm² of one glass, whose sites differ from each other and from other patches'. It has a hollow about 5 Å deep. In r²SCAN+rVV10 its three water molecules gain 1.35, 1.05 and 0.44 eV in turn, so the last is too weakly bound to stay even in moist air, and the second would probably desorb in a hot, dry reactor.", "The layer is crowded, in that its weakest molecule gains 0.8 eV less than a lone one in r²SCAN+rVV10. Any one molecule's loss can relieve that, so a fast loss may only thin the layer."]}, "run_times": ["r²SCAN+rVV10 relaxation, with the learned potential PET-MAD choosing the steps, 5 runs (180 to 199 atoms): 91 to 244 s each on 16 vCPUs (AMD EPYC).", "r²SCAN+rVV10 single point, with a search for lower electronic states, 7 runs (180 to 199 atoms): 200 to 256 s each on 16 vCPUs (AMD EPYC).", "r²SCAN+rVV10 relaxation of a molecule in the DFT code, with the learned potential PET-MAD choosing the steps, 2 runs (2 to 19 atoms): 13 to 85 s each on 8 vCPUs (AMD EPYC, Intel Xeon).", "r²SCAN+rVV10 single point of a molecule in the DFT code, with a search for lower electronic states, 2 runs (2 to 19 atoms): 18 to 96 s each on 8 vCPUs (AMD EPYC, Intel Xeon).", "search for the step's paths with the learned potential PET-MAD and D3(BJ) (199 atoms): 8,306 s on 32 vCPUs (AMD EPYC).", "r²SCAN+rVV10 search for saddles and their ends in the DFT code, with the learned potential PET-MAD choosing the steps (199 atoms): 11,988 s on 16 vCPUs (AMD EPYC).", "anneals by molecular dynamics, and relaxations with a learned potential, and not DFT (180 atoms): 78 s on one shared H100.", "rev-vdW-DF2 single point of a molecule in the DFT code, with a search for lower electronic states, 2 runs (2 to 19 atoms): 10 to 66 s each on 8 vCPUs (AMD EPYC, Intel Xeon).", "optB88-vdW single point of a molecule in the DFT code, with a search for lower electronic states, 2 runs (2 to 19 atoms): 10 to 68 s each on 8 vCPUs (AMD EPYC, Intel Xeon).", "HSE06-D3(BJ) single point of a molecule in the DFT code, with a search for lower electronic states (2 atoms): 9 s on 8 vCPUs (AMD EPYC).", "ωB97M-V single point of a molecule in the DFT code, with a search for lower electronic states (2 atoms): 25 s on 8 vCPUs (AMD EPYC).", "HSE06-D3(BJ) single point of a molecule in the DFT code, with a search for lower electronic states (19 atoms): 14 s on one H200.", "ωB97M-V single point of a molecule in the DFT code, with a search for lower electronic states (19 atoms): 17 s on one H200.", "rev-vdW-DF2 single point, with a search for lower electronic states (197 atoms): 89 s on 16 vCPUs (AMD EPYC).", "optB88-vdW single point, with a search for lower electronic states (197 atoms): 97 s on 16 vCPUs (AMD EPYC).", "HSE06-D3(BJ) single point, with a search for lower electronic states (197 atoms): 26 s on one H200.", "ωB97M-V single point, with a search for lower electronic states (197 atoms): 51 s on one H200.", "rev-vdW-DF2 single points on 3 structures in the DFT code, with a search for lower electronic states (199 atoms): 350 s on 16 vCPUs (AMD EPYC).", "optB88-vdW single points on 3 structures in the DFT code, with a search for lower electronic states (199 atoms): 306 s on 16 vCPUs (AMD EPYC).", "HSE06-D3(BJ) single points on 3 structures in the DFT code, with a search for lower electronic states (199 atoms): 83 s on one H200.", "ωB97M-V single points on 3 structures in the DFT code, with a search for lower electronic states (199 atoms): 166 s on one H200.", "r²SCAN+rVV10 force constants by finite differences in the DFT code, 8 runs (180 to 199 atoms): 139 to 2,195 s each on 16 vCPUs (AMD EPYC, Intel Xeon).", "r²SCAN+rVV10 force constants by finite differences in the DFT code, 2 runs (2 to 19 atoms): 25 to 1,665 s each on 8 vCPUs (AMD EPYC, Intel Xeon)."]}